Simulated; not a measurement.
{"formula": "Rb4AgAuBi2", "space_group": "C2/m", "property": "spin–orbit splittings at the band edges", "method": {"name": "r²SCAN with spin–orbit coupling", "program": "dft", "known_error": "In our tests on 11 semiconductors with no atom heavier than tellurium, r²SCAN's split-off energies were typically 5% under the measured ones (in Carrier and Wei, arXiv:cond-mat/0403409), while its gaps are usually too narrow, and its spin splittings have had only one test against measurement (Sakano et al., arXiv:1205.3005)."}, "notes": ["The bands, and so the gap, were made self-consistent with spin–orbit coupling, with no atom moved.", "The crystal has an inversion, which with time reversal keeps every level twofold, so no band's spins are split.", "Coordinates of k are in the reciprocal axes of the conventional cell.", "The remaining notes are on the crystal's structure and ground state.", "The gap in r²SCAN+rVV10 is typically 20 to 30% too narrow, by our tests.", "With spin–orbit coupling a gap in r²SCAN+rVV10 is usually too narrow, so it needn't be nearer the real one than the gap without."], "values": {"r²SCAN_gap_without_the_coupling_eV": 1.28, "r²SCAN_gap_with_the_coupling_eV": 1.0, "valence_top_at": "near k = (0.42, 0, 0.4)", "conduction_bottom_at": "Γ", "valence_spin_splitting_meV": 0, "valence_spin_splitting_coefficient_α_eV_Å": 0, "conduction_spin_splitting_meV": 0, "conduction_spin_splitting_coefficient_α_eV_Å": 0}, "structure": {"cell": {"a": 8.236, "b": 11.052, "c": 6.693, "beta": 90.45}, "sites": [["Rb", "8j", 0.1674, 0.3308, 0.7452], ["Ag", "2a", 0, 0, 0], ["Au", "2c", 0, 0, 0.5], ["Bi", "4i", 0.2659, 0, 0.7514]], "relaxed_in": "r²SCAN+rVV10", "starting_structure": "a calculated one from the Open Quantum Materials Database"}, "ground_state": {"method": "r²SCAN+rVV10", "program": "dft", "energy_above_hull_meV_per_atom": 0, "magnetic_order": "none"}, "notes_on_the_results": {"notes": ["Without the coupling, neither edge is a threefold level that lies clear of the other bands, so no split-off energy is given."]}, "run_times": {"this_property": ["r²SCAN single point, 2 runs (8 atoms): 11 s (36 k-points) and 27 s (144 k-points) on 4 vCPUs (Intel Xeon).", "r²SCAN single point with band energies, 2 runs (8 atoms, 36 k-points): 15 s (bands at 20 k-points) and 28 s (bands at 75 k-points) on 4 vCPUs (Intel Xeon).", "r²SCAN+SOC single point with band energies (8 atoms, 36 k-points, with a search for the band edges over many further k-points): 10 s on 16 vCPUs (Intel Xeon).", "Together these used 8.1 vCPU-minutes."]}}